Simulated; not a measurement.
{"formula": "YRh2Si2", "space_group": "I4/mmm", "property": "surface energy and work function", "of": {"face": "(1 0 1)", "termination": "half a plane of Y, with Rh at 0.94 Å beneath it as cut"}, "method": {"name": "r²SCAN on a slab", "program": "dft", "known_error": "In our r²SCAN tests, work functions were 0.2 eV too low on average and up to 0.7 (37 faces of 16 crystals), and five elements' mean surface energies within 21% of measurement; compounds' are untested."}, "notes": ["The surface stress is rough: in our test on one face of a metal, it went from 0.8 to 1.9 N/m with the mesh and the thickness.", "The cut leaves half of one plane on each side, and a face that ends in a whole plane can have very different values.", "The cut breaks 18.4 Y–Rh (3.21 Å), 18.4 Y–Si (3.11 Å), 9.2 Rh–Rh (2.86 Å) and 9.2 Rh–Si (2.39 Å) bonds per nm², for the two new faces together.", "The slab is bare and stoichiometric. A learned potential (PET-OMat) chose its cut and starting positions, from which r²SCAN relaxed it. A reconstruction may have been missed, and no other thickness was tried."], "values": {"surface_energy_J_per_m2": 2.12, "work_function_eV": 3.51, "tensile_surface_stress_averaged_over_directions_N_per_m": 0.4, "outer_atoms_move_out_from_slab_middle_A": {"Y": -0.26}}, "structure": {"cell": {"a": 4.039, "c": 9.961}, "sites": [["Y", "2a", 0, 0, 0], ["Rh", "4d", 0, 0.5, 0.25], ["Si", "4e", 0, 0, 0.3774]], "relaxed_in": "r²SCAN", "starting_structure": "a calculated one from the Materials Project", "slab": {"atoms": 40, "thickness_A": 15.0, "surface_cell": {"a": 4.04, "b": 10.75, "gamma": 90.0}}}, "ground_state": {"method": "r²SCAN", "program": "dft", "energy_above_hull_meV_per_atom": 0, "magnetic_order": "none"}, "notes_on_the_results": {"notes": ["Another cut of this face gives 2.1 J/m², as the mean of its two sides."]}, "run_times": {"this_property": ["The learned potential PET-OMat, first guess at the structure, which DFT may not use (5 atoms): 10 s on 4 vCPUs (AMD EPYC).", "The learned potential PET-OMat, screening and relaxations of candidate slabs, 3 runs (at most 112 atoms): from 33 s (1 face) to 96 s (13 faces) on 16 vCPUs, summing to 2.8 min.", "r²SCAN relaxation in a fixed cell, 5 runs (cell with vacuum): from 11 s (15 atoms, 81 k-points, 5 steps) to 49 s (40 atoms, 36 k-points, 7 steps) on 16 vCPUs (AMD EPYC), summing to 2.9 min.", "r²SCAN single point, 4 runs: from 18 s (5 atoms, 14×14×14 k-mesh) to 81 s (5 atoms, 2,548 k-points) on 4 vCPUs (AMD EPYC), summing to 3.0 min.", "r²SCAN single point, 6 runs: from 14 s (10 atoms, 1,512 k-points) to 93 s (20 atoms, 196 k-points, cell with vacuum) on 16 vCPUs, summing to 4.2 min.", "Together these used 2.9 vCPU-hours.", "These runs were for 5 cuts of its faces together."]}}